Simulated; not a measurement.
{"title": "Selective deposition: MoCl₅ [molybdenum pentachloride] on a layer of the inhibitor APTES [(3-aminopropyl)triethoxysilane] on bare TiN(100)", "layer": {"each_molecule_binds_by": "APTES → APTES*", "molecules_in_the_full_cell": 2, "molecules_per_nm2": 1.1, "note": "The layer is taken as given here, whether or not it would form and last at a process's temperature."}, "notation": "A star marks what is bound to the surface, and an inhibitor's group is written as its formula in square brackets.", "series": [{"series": "Selective deposition: MoCl₅ [molybdenum pentachloride] on a layer of APTES [(3-aminopropyl)triethoxysilane] on each surface", "what_changes": "the surface"}, {"series": "Selective deposition: each precursor on a layer of APTES [(3-aminopropyl)triethoxysilane] on bare TiN(100)", "what_changes": "the precursor"}, {"series": "Selective deposition: MoCl₅ [molybdenum pentachloride] on a layer of each inhibitor on bare TiN(100)", "what_changes": "the inhibitor"}], "method": {"slab": "The slab was cut from the bulk crystal, with 4 atomic layers. The lowest 2 are held at the bulk's places. Its pattern was then repeated in a wider cell. Learned potentials proposed the layer's packing. For this record DFT relaxed all but the 80 held atoms of the slab's 234 (Ti₈₀Si₂C₁₈H₄₆N₈₂O₆), in a periodic cell of 13.36 by 13.36 Å at 90° (1.78 nm²) that is 27.5 Å high. Those atoms and that height are the full layer's.", "dft": "Plane-wave PAW DFT, with a cutoff of 540 eV (around which the plane waves fade out), a 2×2 mesh of k-points shifted from Γ by 0.5 and 0.5 of a step, Gaussian smearing of 0.2 eV and a dipole correction. Each gas is one molecule in a box, at the same cutoff. Structures were converged on r²SCAN+rVV10's own forces, to 0.05 eV/Å, or at worst 0.1, unless a doubt says otherwise, by our optimiser, in which a learned potential only chooses the next point. Each energy is then a single point with a search for lower electronic states, magnetic ones included. The values in optB88-vdW and rev-vdW-DF2 are such single points on r²SCAN+rVV10's structures, and not those methods' own minima or saddles.", "search": "The structures were proposed by the potential PET-MAD (PET-MAD-S 1.6, learned from r²SCAN without spin), with D3(BJ) added. For binding, the whole precursor was dropped on the layer from up to 26 starts, and the lowest were briefly annealed with the layer. A reaction's own start counts as bound too, unless the potential's way in to it has a hump that would hinder it. A lower start behind such a hump is noted, or listed as a reaction if it binds by over 1.8 eV. Each search's energies count from the lowest, in DFT, of a few forms of the layer alone, among them any lower one that it had itself made. These reactions were searched, unless a note says otherwise: the sort that is fastest on the clean face and up to two others, at the roomiest places that the layer leaves, and the likeliest of a few sorts of attack on the inhibitor. For each, the precursor was lowered into the layer from up to 26 starts, held with its bonds half made, and annealed. The lowest structures were climbed to saddles, or scanned along those bonds. Where the top was low, the precursor was also drawn back out by stages, to look for a higher point on its way in. DFT then converged the best path's top and its products, but didn't follow the path between them. A saddle has a negative curvature in DFT along the reacting bonds, and may have soft unstable motions besides. Where none was reached, the top is a structure that springs held, without the springs' energy, which can lie above or below the true saddle. Where the way in has a top too, the values are for the one whose free energy at 500 K is estimated to be higher, and each rate takes whichever is higher by its own method and temperature. A second learned potential also annealed some of the best structures, and its structure is used where DFT found that clearly lower. A lower pose or path, or another reaction altogether, may exist.", "states": "All of these are r²SCAN+rVV10's, unless a key names another method. An atom's number is its place in the cell, and a bonded neighbour is any atom within about 1.3 times the sum of the covalent radii, which at a saddle can be a mere contact. Energies count from the surface before the step, with any arriving gas far away. Atoms' moments are Hirshfeld's. The dipole is the whole cell's, and is positive where its positive end is on top. The room above a site is the mean distance to the inhibitors' nearest heavy atom from points 1.5, 3 and 4.5 Å above it, each counted up to 6 Å. Positions are those of the precursor and the atoms that hold it, with the vacuum along +z.", "rates": "Rates are by transition-state theory, from each named method's energies on r²SCAN+rVV10's structures, with a value for each temperature. The spread is the range of the methods' logarithms. rev-vdW-DF2 and optB88-vdW are close kin, so their agreement shows little. Gases are ideal, with their translation, rigid rotation, symmetry number and spin. Vibrations from the clean face are r²SCAN+rVV10's harmonic ones for the same sort of state without the inhibitor, so they leave out any entropy that crowding takes. Estimated vibrations come from a rule of ours, which turns a gas's rigid motions into soft vibrations and is fitted to calculated ones, so their prefactors are only typical ones. On 919 calculated states, most of them outside that fit, it misses the free energy's thermal part by 12% on average (about 13-fold in a rate at 280 °C), and by far more with bulky ligands, so it's shifted to match a like calculated state where there is one. Every site is taken to cover 0.2 nm², to match the calculated one, to ignore its neighbours and to trap each molecule that strikes it while it's empty. Desorption follows from that by detailed balance. “At once” marks a constant over kT/h, about 10¹³ s⁻¹, where this theory fails and no spread is given. A reaction's rate is how fast an unreacted site is converted for good, if that were its only reaction. A product can fall back until its by-product leaves, or until a further step uses it up, which is assumed to take a second. Only the time that a site spends unreacted is counted, so a rate can exceed that step's. The rate includes the wait for a molecule, so it can't exceed the collisions, and methods that all reach that limit may still differ on the barrier. Tunnelling, other conformers and a weakly bound molecule's free gliding are left out, so the spread isn't the whole error. These are single steps on an ideal face, and not rates of growth."}, "known_errors": ["This method's transition states missed our check against measurements: r²SCAN+rVV10 put 18 of 19, mostly of small molecules on silicon and metals, lower against the gas than experiments do, and was off by 0.38 eV on average (76% of their mean size, or 3.7 decades in a rate at 250 °C), and rev-vdW-DF2 by 0.30 eV (59%). A second check judged r²SCAN+rVV10's mean errors by pass marks that we fixed beforehand. Its measurements are mostly of small molecules, and its desorptions mostly of weakly bound ones, near 200 K. The 55 free-energy barriers to desorption from metals were 22% off, mostly too high, which passes, but is no better than guessing one value for all (rev-vdW-DF2 was 30% off, mostly too low, and misses). Without Au and Ag r²SCAN+rVV10's error is 32%, which would miss. The 31 on bare oxides and graphite were 18% off, which passes (rev-vdW-DF2 was 29% off, and misses). The 20 prefactors of desorption were 1.5 decades off, mostly too high, which only just passes, but is no better than guessing one value for all. The 16 free-energy barriers to a first reaction on metals were 26% off, mostly too low, which misses (rev-vdW-DF2 was 26% off, mostly too low, and misses). The 14 free-energy barriers to a layer's decomposition on metals were 51% off, mostly too high, which misses, and is no better than guessing one value for all (rev-vdW-DF2 was 50% off, and misses). The worst was four times too high, in a perfect layer that left its fragments no free site, and 3 more layers gave no value. The 10 chances that a precursor reacts at a collision were 4.2 decades off, too high in 8, which misses, and is no better than guessing one value for all (rev-vdW-DF2 was 4.0 decades off, too high in 8, and misses). About half of those references are our estimates from the dose that saturates a face, whereas the calculation is for its best site. The 12 chances that H₂ or CH₄ reacts at a collision with a metal were 1.6 decades off, too high in 12, which passes (rev-vdW-DF2 was 1.0 decades off, too high in 10, and passes). The 43 full layers' densities were 27% off, which misses. On metals the outcome was right for 42 of 43 molecules that react on heating, and 18 of 27 that leave whole, which misses. Another 5 of its slowest cases hadn't ended. No rate was checked for a precursor of Mo, Ru or Hf, on a native oxide, or for any precursor on a layer.", "The layer is one packing in a small periodic cell, on an ideal slab, and a missing molecule repeats in every cell. A real layer has a range of gaps, and boundaries and dirt, and can spread aside to make room. A co-reactant can also change it, as by hydrolysing a silane's remaining ligands. So these numbers don't say whether a real film grows. No barrier in a layer has been checked against a measurement.", "Forty cases on layers were searched again, from another seed and with twice the effort. In r²SCAN+rVV10, 76 bound states moved by 0.06 eV on average (5% of the binding), and three were lower by 0.2 to 0.9 eV. 126 reactions' tops moved by 0.15 eV (13% of their mean distance from the gas's level): 12 were lower by 0.2 to 1.3 eV, and 14 higher by 0.2 to 1.0. So the fastest rate at 250 °C moved over a hundredfold on 17 of 75 faces. Both searches share their potentials and their rules for sites, and can miss the same path.", "Outside the rates, energies are electronic ones, extrapolated to no smearing, with no zero-point, thermal or entropy terms and no spin–orbit coupling. They hold for this slab and coverage, and the slab's size wasn't varied for this case.", "These are calculated steps on ideal slabs, and no forecast of whether or where a film grows, even where the methods agree. A rule that we built on such steps called 22 of 50 published cases of selective deposition rightly (44%), where always saying “no selectivity” gets 25."], "on_the_full_layer": {"the_layer_alone": {"room_above_the_roomiest_site_Å": 3.2, "work_function_eV": 1.79, "dipole_e_Å": 0.72}, "binding": {"value": {"quantity": "adsorption energy of the whole precursor, which is negative where it binds", "eV": {"r²SCAN+rVV10": -5.05, "optB88-vdW": -4.25, "rev-vdW-DF2": -3.85}, "agreement": "The slab's 3 methods with dispersion agree on the sign, and span 1.20 eV, or 24% of r²SCAN+rVV10's value."}, "held_by": "bonding of its Cl to the face's Ti and hydrogen bonding of its Cl to an inhibitor's H", "shortest_distances_Å": {"its Cl to an inhibitor's H": 2.56, "its Cl to the face's Ti": 2.49}, "height_of_its_Mo_above_the_undisturbed_layer's_highest_heavy_atom_Å": 0.6, "bader_charge_of_the_bound_molecule_e": -1.61}, "reactions": [{"sort": "scission of its Mo–Cl bond", "equation": "MoCl₅ → MoCl₄* + Cl*", "outcome": "Its products didn't keep their bonds as DFT relaxed them."}], "not_searched": ["No further reaction was searched, since in the learned potential the precursor reacts freely with the face itself."], "note_on_the_rates": "The bound precursor hardly leaves at these temperatures, so its metal is taken up however slowly it then reacts.", "rates": {"celsius": [250, 400, 550], "gas_pressure_Pa": 10, "log10_collisions_with_a_site_per_second": [4.1, 4.1, 4.0], "the_whole_molecule": {"vibrations": "estimated", "entropy_of_adsorption_J_per_mol_K_at_400_C_and_1_bar": -218, "desorption": {"log10_prefactor_per_second_at_400_C": 19.3, "arrhenius_activation_energy_eV_at_400_C": {"r²SCAN+rVV10": 4.97, "rev-vdW-DF2": 3.76, "optB88-vdW": 4.17}, "log10_rate_constant_per_second": {"r²SCAN+rVV10": [-28.6, -17.9, -11.1], "rev-vdW-DF2": [-17.0, -8.9, -3.8], "optB88-vdW": [-20.9, -11.9, -6.3], "spread": [11.6, 9.0, 7.3]}}, "log10_share_of_sites_taken_if_it_did_not_react": {"r²SCAN+rVV10": [0.0, 0.0, 0.0], "rev-vdW-DF2": [0.0, 0.0, 0.0], "optB88-vdW": [0.0, 0.0, 0.0], "spread": [0.0, 0.0, 0.0]}}}, "notes_on_the_results": {"doubts": ["No reaction with lasting products was found, which doesn't show that there is none."]}}, "on_the_layer_with_one_molecule_missing": {"the_layer_alone": {"room_above_the_roomiest_site_Å": 5.0, "work_function_eV": 2.16, "dipole_e_Å": 0.38}, "binding": {"value": {"quantity": "adsorption energy of the whole precursor, which is negative where it binds", "eV": {"r²SCAN+rVV10": -7.26, "optB88-vdW": -6.57, "rev-vdW-DF2": -6.29}, "agreement": "The slab's 3 methods with dispersion agree on the sign, and span 0.97 eV, or 13% of r²SCAN+rVV10's value."}, "held_by": "bonding of its Cl to the face's Ti, bonding of its Mo to the face's N and hydrogen bonding of its Cl to an inhibitor's H", "shortest_distances_Å": {"its Cl to the face's Ti": 2.45}, "height_of_its_Mo_above_the_undisturbed_layer's_highest_heavy_atom_Å": -1.2, "bader_charge_of_the_bound_molecule_e": -1.63}, "reactions": [{"sort": "scission of its Mo–Cl bond", "equation": "MoCl₅ → MoCl₄* + Cl*", "outcome": "DFT converged a saddle, which in the learned potential leads from the whole precursor to the products. On the way in between the inhibitors, the potential found no hump that lay above both its own top of the reaction and a level 1.1 eV under the gas.", "values": [{"quantity": "energy of the saddle, from the layer and the gas apart", "eV": {"r²SCAN+rVV10": -6.34, "optB88-vdW": -5.79, "rev-vdW-DF2": -5.48}, "agreement": "The slab's 3 methods with dispersion agree on the sign, and span 0.86 eV, or 14% of r²SCAN+rVV10's value."}, {"quantity": "barrier, from the bound precursor to the saddle", "eV": {"r²SCAN+rVV10": 0.92, "optB88-vdW": 0.78, "rev-vdW-DF2": 0.82}, "agreement": "The slab's 3 methods with dispersion span 0.14 eV, or 15% of r²SCAN+rVV10's value."}, {"quantity": "that top less the same reaction's on the clean face, each from its own reactants apart, in its own cell and at its own best site, which needn't be the same one", "eV": {"r²SCAN+rVV10": -0.71, "optB88-vdW": -0.72, "rev-vdW-DF2": -0.65}, "agreement": "The slab's 3 methods with dispersion agree on the sign, and span 0.07 eV, or 10% of r²SCAN+rVV10's value."}, {"quantity": "reaction energy with all the products on the surface, from the layer and the gas apart", "eV": {"r²SCAN+rVV10": -7.3, "optB88-vdW": -6.75, "rev-vdW-DF2": -6.46}, "agreement": "The slab's 3 methods with dispersion agree on the sign, and span 0.84 eV, or 12% of r²SCAN+rVV10's value."}], "notes": ["In rev-vdW-DF2 the atoms' moments differ much from r²SCAN+rVV10's in the products on the surface."], "states": [{"state": "the reaction's top", "energy_eV": -6.34, "lengths_Å": {"Mo198–Cl202": 3.48, "Cl202–Ti124": 2.49}, "height_of_its_Mo_above_the_undisturbed_layer's_highest_heavy_atom_Å": -1.3, "bonded_neighbours_Å": {"Ti124": "N159 2.09, N104 2.11, N156 2.11, N160 2.14, N157 2.17, Cl202 2.49", "Mo198": "N148 2.21, Cl199 2.33, Cl201 2.43, Cl203 2.47, Cl200 2.47", "Cl202": "Ti124 2.49, Ti125 2.92"}, "bader_charges_e": {"Ti124": 1.92, "Mo198": 1.34, "Cl202": -0.7}, "moments_muB": {"cell": 0.79, "Ti124": 0.0, "Mo198": 1.3, "Cl202": -0.01}, "work_function_eV": 3.61, "dipole_e_Å": -1.08}, {"state": "the products on the surface", "energy_eV": -7.3, "lengths_Å": {"Mo198–Cl202": 5.21, "Cl202–Ti124": 2.39}, "height_of_its_Mo_above_the_undisturbed_layer's_highest_heavy_atom_Å": -1.5, "bonded_neighbours_Å": {"Ti124": "N159 2.09, N156 2.12, N160 2.13, N157 2.15, N104 2.17, Cl202 2.39", "Mo198": "N148 2.04, Cl199 2.39, Cl203 2.40, Cl200 2.45, Cl201 2.49", "Cl202": "Ti124 2.39"}, "bader_charges_e": {"Ti124": 1.96, "Mo198": 1.31, "Cl202": -0.71}, "moments_muB": {"cell": 0.88, "Ti124": 0.0, "Mo198": 1.04, "Cl202": 0.0}, "work_function_eV": 3.26, "dipole_e_Å": -0.73}], "positions_Å": {"the reaction's top": "N104 1.34 10.68 10.26; Ti124 1.33 10.68 12.37; Ti125 3.94 11.99 12.45; Ti126 6.66 13.41 12.39; Ti130 5.33 9.33 12.42; Ti131 8.08 10.68 12.36; N148 6.01 11.36 12.39; N156 -0.66 11.36 12.38; N157 1.98 12.74 12.25; N159 0.68 8.70 12.41; N160 3.35 9.98 12.25; Mo198 5.66 11.39 14.58; Cl199 4.95 11.64 16.79; Cl200 8.05 10.83 14.85; Cl201 5.13 9.03 14.83; Cl202 2.19 11.18 14.66; Cl203 6.46 13.71 14.81"}}], "not_searched": ["No further reaction was searched, since in the learned potential the precursor reacts freely with the face itself."], "note_on_the_rates": "The bound precursor hardly leaves at these temperatures, so its metal is taken up however slowly it then reacts.", "rates": {"celsius": [250, 400, 550], "gas_pressure_Pa": 10, "log10_collisions_with_a_site_per_second": [4.1, 4.1, 4.0], "the_whole_molecule": {"vibrations": "estimated", "entropy_of_adsorption_J_per_mol_K_at_400_C_and_1_bar": -218, "desorption": {"log10_prefactor_per_second_at_400_C": 19.3, "arrhenius_activation_energy_eV_at_400_C": {"r²SCAN+rVV10": 7.18, "rev-vdW-DF2": 6.21, "optB88-vdW": 6.48}, "log10_rate_constant_per_second": {"r²SCAN+rVV10": [-49.9, -34.5, -24.7], "rev-vdW-DF2": [-40.5, -27.2, -18.7], "optB88-vdW": [-43.2, -29.3, -20.4], "spread": [9.4, 7.3, 6.0]}}, "log10_share_of_sites_taken_if_it_did_not_react": {"r²SCAN+rVV10": [0.0, 0.0, 0.0], "rev-vdW-DF2": [0.0, 0.0, 0.0], "optB88-vdW": [0.0, 0.0, 0.0], "spread": [0.0, 0.0, 0.0]}}, "reactions": [{"equation": "MoCl₅ → MoCl₄* + Cl*", "note": "By r²SCAN+rVV10 at 250 °C its product mostly falls back, so its rate rests on the assumed further step, and would be higher if that is quicker.", "vibrations": "from the clean face and estimated", "over_its_transition_state_from_the_bound_molecule": {"log10_prefactor_per_second_at_400_C": 13.2, "arrhenius_activation_energy_eV_at_400_C": {"r²SCAN+rVV10": 0.98, "rev-vdW-DF2": 0.87, "optB88-vdW": 0.84}, "log10_rate_constant_per_second": {"r²SCAN+rVV10": [3.8, 5.9, 7.2], "rev-vdW-DF2": [4.8, 6.7, 7.9], "optB88-vdW": [5.2, 6.9, 8.1], "spread": [1.4, 1.0, 0.9]}}, "log10_reverse_rate_constant_per_second": {"r²SCAN+rVV10": [3.5, 5.6, 6.9], "rev-vdW-DF2": [3.2, 5.3, 6.7], "optB88-vdW": [3.5, 5.5, 6.8], "spread": [0.3, 0.3, 0.2]}, "log10_rate_of_first_reaching_its_product_per_site_per_second": {"r²SCAN+rVV10": [3.6, 4.1, 4.0], "rev-vdW-DF2": [4.1, 4.1, 4.0], "optB88-vdW": [4.1, 4.1, 4.0], "spread": [0.5, 0.0, 0.0]}, "log10_rate_per_site_per_second": {"r²SCAN+rVV10": [0.3, 0.3, 0.4], "rev-vdW-DF2": [1.6, 1.3, 1.2], "optB88-vdW": [1.7, 1.4, 1.3], "spread": [1.4, 1.1, 0.9]}}]}}, "run_times": ["annealing of the layer with the learned potential PET-MAD and D3(BJ), 2 runs (197 to 234 atoms): 452 to 562 s each on 16 vCPUs (AMD EPYC, Intel Xeon).", "search for the precursor's poses on the layer with the learned potential PET-MAD and D3(BJ), 2 runs (203 to 240 atoms): 800 to 916 s each on 16 vCPUs (AMD EPYC, Intel Xeon).", "search for the precursor's reaction in the layer with the learned potential PET-MAD and D3(BJ), 2 runs (203 to 240 atoms): 2,399 to 3,240 s each on 16 vCPUs (AMD EPYC, Intel Xeon).", "r²SCAN+rVV10 relaxation of a molecule in the DFT code, with the learned potential PET-MAD choosing the steps (6 atoms): 104 s on 8 vCPUs (AMD EPYC).", "r²SCAN+rVV10 single point of a molecule in the DFT code, with a search for lower electronic states (6 atoms): 59 s on 8 vCPUs (AMD EPYC).", "r²SCAN+rVV10 relaxation, with the learned potential PET-MAD choosing the steps, 5 runs (203 to 240 atoms): 703 to 1,491 s each on 32 vCPUs (AMD EPYC, Intel Xeon).", "anneals by molecular dynamics, and relaxations with a learned potential, and not DFT, 5 runs (203 to 240 atoms): 89 to 209 s each on one shared H100.", "r²SCAN+rVV10 relaxation, with the learned potential PET-MAD choosing the steps, 4 runs (197 to 234 atoms): 155 to 427 s each on 16 vCPUs (AMD EPYC, Intel Xeon).", "r²SCAN+rVV10 single point, with a search for lower electronic states, 2 runs (197 to 234 atoms): 1,569 to 1,981 s each on 16 vCPUs (Intel Xeon).", "r²SCAN+rVV10 single point, with a search for lower electronic states, 6 runs (203 to 240 atoms): 293 to 684 s each on 32 vCPUs (AMD EPYC, Intel Xeon).", "r²SCAN+rVV10 search for a saddle in the DFT code, with the learned potential PET-MAD choosing the steps, 4 runs (203 to 240 atoms): 1,055 to 7,608 s each on 32 vCPUs (AMD EPYC, Intel Xeon).", "rev-vdW-DF2 single point, with a search for lower electronic states, 2 runs (197 to 234 atoms): 474 to 1,230 s each on 16 vCPUs (AMD EPYC, Intel Xeon).", "optB88-vdW single point, with a search for lower electronic states, 2 runs (197 to 234 atoms): 434 to 916 s each on 16 vCPUs (AMD EPYC).", "rev-vdW-DF2 single point of a molecule in the DFT code, with a search for lower electronic states (6 atoms): 35 s on 8 vCPUs (AMD EPYC).", "optB88-vdW single point of a molecule in the DFT code, with a search for lower electronic states (6 atoms): 36 s on 8 vCPUs (AMD EPYC).", "rev-vdW-DF2 single point, with a search for lower electronic states, 6 runs (203 to 240 atoms): 247 to 395 s each on 32 vCPUs (AMD EPYC, Intel Xeon).", "optB88-vdW single point, with a search for lower electronic states, 6 runs (203 to 240 atoms): 239 to 626 s each on 32 vCPUs (AMD EPYC, Intel Xeon)."]}